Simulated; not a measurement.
{"formula": "Ni2Rh2Ir", "space_group": "R-3m", "property": "relaxed structure and formation energy", "method": {"name": "r²SCAN", "program": "dft", "known_error": "On magnetic metals in our tests, it missed measured formation enthalpies by 0.08 eV per atom and volumes by 2% on average. Its competing phases and elements may have used any of our builds. Put on one zero, their energies agreed within 0.13 meV per atom in nine of ten, but about one magnetic run in fifty ended in another state."}, "notes": ["A learned potential took the relaxation's first steps, and DFT finished it. No distortion of lower symmetry was looked for, except any that an order of spins or orbitals brings, so the crystal may be unstable against one.", "The values with spin–orbit coupling rest on a further run, with no atom moved and the spins started along c. All the others leave it out.", "The hull is built from a list of measured and predicted phases of these elements, in the same method. Most of those were relaxed by a learned potential and then loosely by DFT, which in a few left the potential's cell as it was.", "In our tests the cohesive energies of 22 transition metals missed by 0.4 eV per atom on average, and a compound carries its elements' errors in proportion.", "The states at the Fermi level are averaged over about 0.1 eV.", "The formation energy is relative to ferromagnetic fcc Ni, fcc Rh and fcc Ir.", "Our list of phases has no other structure of this formula, so none was compared.", "r²SCAN can give a metal moments that are too large, or that the real one lacks, and can choose the wrong order."], "caution": "Some of these results are doubtful; see the notes after them.", "structure": {"cell": {"a": 2.652, "c": 31.576}, "sites": [["Ni", "6c", 0, 0, 0.197], ["Rh", "6c", 0, 0, 0.4038], ["Ir", "3a", 0, 0, 0]], "relaxed_in": "r²SCAN", "before_relaxation": {"source": "a calculated one from the Alexandria database", "space_group": "R-3m", "cell": {"a": 2.68, "c": 31.857}, "sites": [["Ni", "6c", 0, 0, 0.1971], ["Rh", "6c", 0, 0, 0.4036], ["Ir", "3a", 0, 0, 0]]}}, "values": {"formation_energy_eV_per_atom": 0.056, "energy_above_hull_meV_per_atom": 71, "cohesive_energy_eV_per_atom": 5.41, "band_gap_eV": 0.0, "states_at_fermi_level_per_eV_per_atom": 1.2, "unenhanced_sommerfeld_coefficient_mJ_per_K2_per_mol_of_atoms": 2.84, "density_g_per_cm3": 13.35, "volume_Å3_per_atom": 12.83, "magnetic_order": "antiferromagnetic", "kind_of_order_is_decided_in_this_method": false, "net_moment_μB_per_formula_unit": 0.0, "formation_energy_with_spin_orbit_eV_per_atom": 0.051, "band_gap_with_spin_orbit_eV": 0.0, "states_at_fermi_level_with_spin_orbit_per_eV_per_atom": 1.2, "dimensions_of_bonding": 3, "is_polar": false, "nearest_neighbours_Å": {"Ni–Ni": 2.45, "Ni–Rh": 2.58, "Ir–Ir": 2.65}, "neighbours": {"Ni": "9 Ni (3 at 2.45 and 6 at 2.65 Å) and 3 Rh at 2.58 Å [cuboctahedron]", "Rh": "3 Ni at 2.58 Å, 6 Rh at 2.65 Å and 3 Ir at 2.70 Å [cuboctahedron]", "Ir": "6 Ir at 2.65 Å and 6 Rh at 2.70 Å [cuboctahedron]"}, "lowest_mixture_of_other_formulas": [{"formula": "Rh2Ir", "space_group": "Immm", "share_of_atoms": 0.6, "formation_energy_eV_per_atom": -0.025, "structure_is_from": "Alexandria"}, {"formula": "Ni", "share_of_atoms": 0.4}], "energy_above_that_mixture_meV_per_atom": 71}, "notes_on_the_results": {"notes": ["The magnetic order is undecided, since the lowest states are too close to rank with confidence."]}, "run_times": {"relaxation_and_ground_state": ["The learned potential PET-OMat, first guess at the structure, which DFT may not use (5 atoms): 8 s on 4 vCPUs (Intel Xeon).", "r²SCAN single point, 11 runs: from 6 s (5 atoms, 169 k-points, spin-polarised) to 31 s (5 atoms, 1,600 k-points, spin-polarised) on 4 vCPUs, summing to 2.4 min.", "r²SCAN single point, 8 runs (spin-polarised): from 15 s (10 atoms, 392 k-points, light settings) to 54 s (20 atoms, 400 k-points, light settings) on 16 vCPUs (AMD EPYC), summing to 3.6 min.", "r²SCAN relaxation, 4 runs (spin-polarised): from 10 s (5 atoms, 675 k-points, 5 steps) to 89 s (20 atoms, 144 k-points, 5 steps) on 16 vCPUs, summing to 2.3 min.", "r²SCAN single point (10 atoms, 392 k-points, spin-polarised, light settings): 18 s on 16 vCPUs (AMD EPYC).", "r²SCAN single point with band energies (10 atoms, 800 k-points, bands at 204 k-points, spin-polarised): 29 s on 16 vCPUs (AMD EPYC).", "r²SCAN single point with density of states (10 atoms, 169 k-points, 1,352-point k-mesh for the density of states, spin-polarised): 12 s on 16 vCPUs (AMD EPYC).", "r²SCAN+SOC single point with density of states (10 atoms, 169 k-points, 1,352-point k-mesh for the density of states): 34 s on 16 vCPUs (AMD EPYC).", "Together these used 2.2 vCPU-hours."]}}